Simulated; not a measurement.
{"formula": "C22H15ClN2", "space_group": "P-1", "property": "orbital make-up of the electronic states", "method": {"name": "r²SCAN+rVV10, with Löwdin's projections of the states", "program": "our DFT code", "known_error": "In our tests on 61 crystals, our DFT code and VASP agreed within 0.05 eV on a centre and 1 point on a share nine times in ten, but another choice of orbitals often changes a share by 10 to 60% of itself, and typically moves a centre by 0.1 eV, or by 0.3 for an early metal's d and 0.7 for a metal's p."}, "notes": ["Our DFT code projects the states on free atoms' orbitals, made orthogonal by Löwdin's method, and our own script averages over energy, so counts and shares are approximate.", "A shell's centre is the mean energy of the middle 80% of its filled states, over all its element's atoms, and its marks are the means around their 10% and 90% points. Its count includes its share of the bonds, so a formally empty shell has one too.", "Energies are from the valence-band top, and states are counted down to −12 eV. A shell may have gaps between its marks, so its centre is a mean and needn't be a level. Weight in a distant band can pull a mark far out, and the centre too.", "The shares of the highest filled and the lowest empty state are means over any states that are degenerate with them. Those within 0.3 eV can differ, since a flatter band nearby can outweigh that state.", "The rest of the states lies in shells that aren't named, such as most elements' outer s, or in no orbital, as between the atoms.", "The remaining notes are on the crystal's structure and ground state.", "In a crystal of molecules, the gap in r²SCAN+rVV10 was typically 35 to 45% narrower than by G₀W₀ in our tests."], "caution": "Some of these results are doubtful; see the notes after them.", "structure": {"cell": {"a": 8.442, "b": 10.098, "c": 10.643, "alpha": 110.88, "beta": 90.3, "gamma": 107.44}, "sites": [["C", "2i", 0.0012, 0.4625, 0.1885], ["C", "2i", 0.0325, 0.5799, 0.3127], ["C", "2i", 0.035, 0.9616, 0.1976], ["C", "2i", 0.0551, 0.8287, 0.7872], ["C", "2i", 0.0805, 0.9622, 0.7676], ["C", "2i", 0.0843, 0.2308, 0.1564], ["C", "2i", 0.1154, 0.3744, 0.1324], ["C", "2i", 0.1245, 0.2473, 0.5709], ["C", "2i", 0.1506, 0.5493, 0.8798], ["C", "2i", 0.1746, 0.0178, 0.1406], ["C", "2i", 0.1742, 0.6424, 0.4186], ["C", "2i", 0.1966, 0.1501, 0.1202], ["C", "2i", 0.2115, 0.4376, 0.7948], ["C", "2i", 0.2283, 0.5483, 0.4656], ["C", "2i", 0.2268, 0.6479, 0.0103], ["C", "2i", 0.2597, 0.7968, 0.4744], ["C", "2i", 0.2638, 0.2082, 0.5801], ["C", "2i", 0.3537, 0.3962, 0.8048], ["C", "2i", 0.3615, 0.6073, 0.568], ["C", "2i", 0.3807, 0.2823, 0.6987], ["C", "2i", 0.3914, 0.8556, 0.5777], ["C", "2i", 0.4415, 0.761, 0.6256], ["H", "2i", 0.0169, 0.8576, 0.2126], ["H", "2i", 0.0331, 0.1959, 0.4817], ["H", "2i", 0.1095, 0.3474, 0.0226], ["H", "2i", 0.1455, 0.7695, 0.7588], ["H", "2i", 0.1633, 0.4286, 0.4223], ["H", "2i", 0.1914, 1.0072, 0.726], ["H", "2i", 0.2445, 0.4459, 0.1742], ["H", "2i", 0.223, 0.8698, 0.4346], ["H", "2i", 0.2648, 0.9591, 0.1115], ["H", "2i", 0.2839, 0.121, 0.4934], ["H", "2i", 0.4024, 0.5333, 0.6035], ["H", "2i", 0.4419, 0.457, 0.8962], ["H", "2i", 0.4561, 0.9755, 0.6213], ["H", "2i", 0.4562, 0.193, 0.2935], ["H", "2i", 0.4915, 0.2512, 0.7063], ["N", "2i", 0.0968, 0.3595, 0.6776], ["N", "2i", 0.2911, 0.7278, 0.1191], ["Cl", "2i", 0.3719, 0.2147, 0.0461]], "relaxed_in": "r²SCAN+rVV10", "starting_structure": "a measured one from the Crystallography Open Database"}, "values": {"filled_shells": {"C 2p": {"electrons_per_atom": 2.8, "centre_eV": -5.34, "lower_mark_eV": -9.7, "upper_mark_eV": -1.6}, "H 1s": {"electrons_per_atom": 0.7, "centre_eV": -6.3, "lower_mark_eV": -10.1, "upper_mark_eV": -3.8}, "N 2p": {"electrons_per_atom": 3.1, "centre_eV": -4.85, "lower_mark_eV": -8.4, "upper_mark_eV": -2.3}, "Cl 3p": {"electrons_per_atom": 5.1, "centre_eV": -3.76, "lower_mark_eV": -7.0, "upper_mark_eV": -2.0}}, "shares_within_0.3_eV_of_the_valence_band_top_percent": {"C 2p": 89, "N 2p": 10, "the rest": 1}, "shares_within_0.3_eV_of_the_conduction_band_bottom_percent": {"C 2p": 79, "N 2p": 15, "H 1s": 1, "the rest": 5}, "shares_of_the_highest_filled_state_percent": {"C 2p": 88, "N 2p": 10, "the rest": 1}, "shares_of_the_lowest_empty_state_percent": {"C 2p": 77, "N 2p": 16, "H 1s": 1, "the rest": 6}}, "ground_state": {"method": "r²SCAN+rVV10", "program": "our DFT code", "energy_above_hull_meV_per_atom": 237, "magnetic_order": "none"}, "notes_on_the_results": {"notes": ["What a shell has below the lowest energy that is counted, as in the 2s bands of N, O and F, is left out, so its count can be short. That limit may run through a band here, so the marks and centres of H 1s may depend on it.", "The remaining notes are on the crystal's structure and ground state.", "Its volume ends 7% smaller than in the measured structure from which it began. The calculation leaves out thermal and zero-point expansion."]}, "run_times": {"this_property": ["Our DFT code, r²SCAN+rVV10 single point with density of states (80 atoms, 36 k-points, 294-point k-mesh for the density of states): 6.0 min on 16 vCPUs (Intel Xeon)."]}}